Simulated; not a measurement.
{"series": "The ions of TiF4L (L neutral), in the gas", "what_changes": "the ligand L", "about": "These values are gathered from the members' own records, and the series may have further members that aren't given here. A pair of members is compared in the methods that have both. The methods disagree on it if two put it in opposite orders, each by more than any stated margin, and it's otherwise too close to tell if one is within that margin. Signs are counted likewise. A percentage is null where the mean size is within the margin. Agreement between methods doesn't show that they're right.", "quantities": [{"quantity": "the vertical ionisation energy, in eV", "methods_and_checks": ["Single points in PySCF, in a triple-zeta basis with diffuse functions (quadruple zeta for CCSD(T)), on ωB97X-D3(BJ) structures, with a shared spin–orbit shift and, unless the value is vertical, zero-point energy. A member may never have been made. The check that follows covers only the members that are marked as within it. On 24 measured vertical ionisation energies of transition metals' compounds (d⁰ and d¹⁰ halides and oxides, metallocenes and two carbonyls), ωB97M-V is off by a mean of 0.22 eV (2.3%), which passes the limit of 5% that was set beforehand, as do its trends."], "members": [{"member": "TiF4(C2H4) (L = C2H4, ethylene)", "ωB97M-V": 11.2, "PBE0-D3(BJ)": 11.12, "r²SCAN-D4": 10.97, "B2GP-PLYP-D3(BJ)": 11.21, "CCSD(T)": 11.41}, {"member": "TiF4(CO) (L = CO, carbonyl)", "ωB97M-V": 14.13, "PBE0-D3(BJ)": 13.69, "r²SCAN-D4": 13.18, "B2GP-PLYP-D3(BJ)": 14.09, "CCSD(T)": 14.27}, {"member": "TiF4(PH3) (L = PH3, phosphine)", "ωB97M-V": 11.37, "PBE0-D3(BJ)": 11.2, "r²SCAN-D4": 10.97, "B2GP-PLYP-D3(BJ)": 11.29, "CCSD(T)": 11.43}, {"member": "TiF4(PMe3) (L = PMe3, trimethylphosphine)", "ωB97M-V": 9.73, "PBE0-D3(BJ)": 9.53, "r²SCAN-D4": 9.3, "B2GP-PLYP-D3(BJ)": 9.65}, {"member": "TiF4(AsH3) (L = AsH3, arsine)", "ωB97M-V": 11.12, "PBE0-D3(BJ)": 11.04, "r²SCAN-D4": 10.87, "B2GP-PLYP-D3(BJ)": 11.09, "CCSD(T)": 11.17}, {"member": "TiF4(NH3) (L = NH3, ammine)", "ωB97M-V": 12.74, "PBE0-D3(BJ)": 12.42, "r²SCAN-D4": 11.99, "B2GP-PLYP-D3(BJ)": 12.79, "CCSD(T)": 12.91}, {"member": "TiF4(NHMe2) (L = NHMe2, dimethylamine)", "ωB97M-V": 11.13, "PBE0-D3(BJ)": 10.9, "r²SCAN-D4": 10.61, "B2GP-PLYP-D3(BJ)": 11.12}, {"member": "TiF4(NMe3) (L = NMe3, trimethylamine)", "ωB97M-V": 10.64, "PBE0-D3(BJ)": 10.43, "r²SCAN-D4": 10.19, "B2GP-PLYP-D3(BJ)": 10.63}, {"member": "TiF4(py) (L = py, pyridine)", "ωB97M-V": 10.49, "PBE0-D3(BJ)": 10.47, "r²SCAN-D4": 10.4, "B2GP-PLYP-D3(BJ)": 10.58}, {"member": "TiF4(NCMe) (L = NCMe, acetonitrile)", "note": "ωB97M-V is 0.42 eV from CCSD(T) for this value, so the main value is unsure.", "ωB97M-V": 13.26, "PBE0-D3(BJ)": 12.7, "r²SCAN-D4": 12.11, "B2GP-PLYP-D3(BJ)": 13.61, "CCSD(T)": 13.68}, {"member": "TiF4(OH2) (L = OH2, aqua)", "ωB97M-V": 13.71, "PBE0-D3(BJ)": 13.26, "r²SCAN-D4": 12.69, "B2GP-PLYP-D3(BJ)": 13.99, "CCSD(T)": 14.02}, {"member": "TiF4(OMe2) (L = OMe2, dimethyl ether)", "ωB97M-V": 11.47, "PBE0-D3(BJ)": 11.29, "r²SCAN-D4": 11.04, "B2GP-PLYP-D3(BJ)": 11.57}, {"member": "TiF4(thf) (L = thf, tetrahydrofuran)", "ωB97M-V": 11.17, "PBE0-D3(BJ)": 10.96, "r²SCAN-D4": 10.71, "B2GP-PLYP-D3(BJ)": 11.27}, {"member": "TiF4(SMe2) (L = SMe2, dimethyl sulfide)", "ωB97M-V": 10.06, "PBE0-D3(BJ)": 9.92, "r²SCAN-D4": 9.74, "B2GP-PLYP-D3(BJ)": 10.02}], "agreement": {"margin": 0.05, "all methods": {"on_each_member's_sign": {"agree": 14, "disagree": 0}, "on_each_pair's_order": {"agree": 84, "disagree": 3, "too_close_to_tell": 4}}, "PBE0-D3(BJ) against ωB97M-V": {"on_each_member's_sign": {"agree": 14, "disagree": 0}, "on_each_pair's_order": {"agree": 86, "disagree": 0, "too_close_to_tell": 5}, "mean_difference": -0.235, "mean_absolute_difference_as_percent_of_the_mean_size": 2.0, "mean_absolute_difference_in_changes_between_members_as_percent_of_their_mean_size": 11.5}, "r²SCAN-D4 against ωB97M-V": {"on_each_member's_sign": {"agree": 14, "disagree": 0}, "on_each_pair's_order": {"agree": 85, "disagree": 1, "too_close_to_tell": 5}, "mean_difference": -0.532, "mean_absolute_difference_as_percent_of_the_mean_size": 4.6, "mean_absolute_difference_in_changes_between_members_as_percent_of_their_mean_size": 23.3}, "B2GP-PLYP-D3(BJ) against ωB97M-V": {"on_each_member's_sign": {"agree": 14, "disagree": 0}, "on_each_pair's_order": {"agree": 85, "disagree": 0, "too_close_to_tell": 6}, "mean_difference": 0.0493, "mean_absolute_difference_as_percent_of_the_mean_size": 0.8, "mean_absolute_difference_in_changes_between_members_as_percent_of_their_mean_size": 9.0}, "CCSD(T) against ωB97M-V": {"on_each_member's_sign": {"agree": 7, "disagree": 0}, "on_each_pair's_order": {"agree": 20, "disagree": 0, "too_close_to_tell": 1}, "mean_difference": 0.194, "mean_absolute_difference_as_percent_of_the_mean_size": 1.6, "mean_absolute_difference_in_changes_between_members_as_percent_of_their_mean_size": 10.5}}}, {"quantity": "the adiabatic ionisation energy, in eV", "methods_and_checks": ["Single points in PySCF, in a triple-zeta basis with diffuse functions (quadruple zeta for CCSD(T)), on ωB97X-D3(BJ) structures, with a shared spin–orbit shift and, unless the value is vertical, zero-point energy. A member may never have been made. Each ion has the lowest form that any start reached. Other isomers weren't searched for, and may lie lower. The check that follows covers only the members that are marked as within it. On 23 measured adiabatic ionisation energies of transition metals' compounds (small oxides, carbonyls, Cp compounds and three monofluorides), ωB97M-V is off by a mean of 0.22 eV (2.9%), which passes the limit of 5% that was set beforehand, as do its trends."], "members": [{"member": "TiF4(C2H4) (L = C2H4, ethylene)", "note": "TiF4(C2H4)⁺ has 2 stretched or broken Ti–C bonds (4.00, 4.48 Å). Without the long bonds, its pieces are TiF4 (Hirshfeld charge +0.18) and C2H4 (Hirshfeld charge +0.82). So this value isn't comparable with an intact ion's.", "ωB97M-V": 10.05, "PBE0-D3(BJ)": 9.99, "r²SCAN-D4": 9.94, "B2GP-PLYP-D3(BJ)": 10.08, "CCSD(T)": 10.26}, {"member": "TiF4(CO) (L = CO, carbonyl)", "note": "TiF4(CO)⁺ has 1 stretched or broken Ti–C bond (3.39 Å). Without the long bond, its pieces are TiF4 (Hirshfeld charge +0.57) and CO (Hirshfeld charge +0.43). They share the spin, and are closest at F and C (1.61 Å). DFT tends to favour such a sharing of the charge falsely. So this value isn't comparable with an intact ion's.", "ωB97M-V": 12.38, "PBE0-D3(BJ)": 12.07, "r²SCAN-D4": 11.94, "B2GP-PLYP-D3(BJ)": 12.32, "CCSD(T)": 12.45}, {"member": "TiF4(PH3) (L = PH3, phosphine)", "note": "TiF4(PH3)⁺ has 1 stretched or broken Ti–P bond (4.21 Å). Without the long bond, its pieces are TiF4 (Hirshfeld charge +0.17) and PH3 (Hirshfeld charge +0.83). So this value isn't comparable with an intact ion's.", "ωB97M-V": 9.65, "PBE0-D3(BJ)": 9.56, "r²SCAN-D4": 9.5, "B2GP-PLYP-D3(BJ)": 9.59, "CCSD(T)": 9.69}, {"member": "TiF4(PMe3) (L = PMe3, trimethylphosphine)", "note": "TiF4(PMe3)⁺ has 1 stretched or broken Ti–F bond (3.28 Å), 1 stretched or broken Ti–P bond (4.17 Å) and 1 new F–P contact at a bonding distance (1.55 Å). Without the long bonds, its pieces are TiF3 (Hirshfeld charge +0.03) and C3H9FP (Hirshfeld charge +0.97). So this value isn't comparable with an intact ion's.", "ωB97M-V": 7.94, "PBE0-D3(BJ)": 8.07, "r²SCAN-D4": 8.36, "B2GP-PLYP-D3(BJ)": 8.18}, {"member": "TiF4(AsH3) (L = AsH3, arsine)", "note": "TiF4(AsH3)⁺ has 1 stretched or broken Ti–As bond (4.31 Å). Without the long bond, its pieces are TiF4 (Hirshfeld charge +0.14) and AsH3 (Hirshfeld charge +0.86). So this value isn't comparable with an intact ion's.", "ωB97M-V": 9.48, "PBE0-D3(BJ)": 9.47, "r²SCAN-D4": 9.48, "B2GP-PLYP-D3(BJ)": 9.5, "CCSD(T)": 9.5}, {"member": "TiF4(NH3) (L = NH3, ammine)", "note": "TiF4(NH3)⁺ has 1 stretched or broken Ti–N bond (4.45 Å). Without the long bond, its pieces are TiF4 (Hirshfeld charge +0.17) and NH3 (Hirshfeld charge +0.83). So this value isn't comparable with an intact ion's.", "ωB97M-V": 10.35, "PBE0-D3(BJ)": 10.2, "r²SCAN-D4": 10.17, "B2GP-PLYP-D3(BJ)": 10.28, "CCSD(T)": 10.39}, {"member": "TiF4(NHMe2) (L = NHMe2, dimethylamine)", "note": "TiF4(NHMe2)⁺ has 1 stretched or broken Ti–N bond (4.59 Å). Without the long bond, its pieces are TiF4 (Hirshfeld charge +0.11) and C2H7N (Hirshfeld charge +0.89). So this value isn't comparable with an intact ion's.", "ωB97M-V": 8.81, "PBE0-D3(BJ)": 8.61, "r²SCAN-D4": 8.57, "B2GP-PLYP-D3(BJ)": 8.83}, {"member": "TiF4(NMe3) (L = NMe3, trimethylamine)", "note": "TiF4(NMe3)⁺ has 1 stretched or broken Ti–N bond (3.64 Å). Without the long bond, its pieces are TiF4 (Hirshfeld charge +0.04) and C3H9N (Hirshfeld charge +0.96). So this value isn't comparable with an intact ion's.", "ωB97M-V": 8.53, "PBE0-D3(BJ)": 8.31, "r²SCAN-D4": 8.26, "B2GP-PLYP-D3(BJ)": 8.57}, {"member": "TiF4(py) (L = py, pyridine)", "note": "TiF4(py)⁺ has 1 stretched or broken Ti–N bond (3.67 Å). Without the long bond, its pieces are TiF4 (Hirshfeld charge +0.05) and C5H5N (Hirshfeld charge +0.95). So this value isn't comparable with an intact ion's.", "ωB97M-V": 9.78, "PBE0-D3(BJ)": 9.58, "r²SCAN-D4": 9.48, "B2GP-PLYP-D3(BJ)": 9.83}, {"member": "TiF4(NCMe) (L = NCMe, acetonitrile)", "note": "TiF4(NCMe)⁺ has 1 stretched or broken Ti–F bond (4.10 Å) and 1 new F–C contact at a bonding distance (1.30 Å). So this value isn't comparable with an intact ion's.", "ωB97M-V": 10.96, "PBE0-D3(BJ)": 10.62, "r²SCAN-D4": 10.64, "B2GP-PLYP-D3(BJ)": 11.11, "CCSD(T)": 11.21}, {"member": "TiF4(OH2) (L = OH2, aqua)", "note": "TiF4(OH2)⁺ has 1 stretched or broken Ti–O bond (4.21 Å). Without the long bond, its pieces are TiF4 (Hirshfeld charge +0.36) and OH2 (Hirshfeld charge +0.64). DFT tends to favour such a sharing of the charge falsely. So this value isn't comparable with an intact ion's.", "ωB97M-V": 11.81, "PBE0-D3(BJ)": 11.62, "r²SCAN-D4": 11.64, "B2GP-PLYP-D3(BJ)": 11.79, "CCSD(T)": 11.9}, {"member": "TiF4(OMe2) (L = OMe2, dimethyl ether)", "note": "TiF4(OMe2)⁺ has 1 stretched or broken Ti–O bond (4.20 Å). Without the long bond, its pieces are TiF4 (Hirshfeld charge +0.07) and C2H6O (Hirshfeld charge +0.93). So this value isn't comparable with an intact ion's.", "ωB97M-V": 10.16, "PBE0-D3(BJ)": 9.92, "r²SCAN-D4": 9.89, "B2GP-PLYP-D3(BJ)": 10.27}, {"member": "TiF4(thf) (L = thf, tetrahydrofuran)", "note": "TiF4(thf)⁺ has 1 stretched or broken Ti–O bond (4.13 Å). Without the long bond, its pieces are TiF4 (Hirshfeld charge +0.06) and C4H8O (Hirshfeld charge +0.94). So this value isn't comparable with an intact ion's.", "ωB97M-V": 9.75, "PBE0-D3(BJ)": 9.51, "r²SCAN-D4": 9.44, "B2GP-PLYP-D3(BJ)": 9.88}, {"member": "TiF4(SMe2) (L = SMe2, dimethyl sulfide)", "note": "TiF4(SMe2)⁺ has 1 stretched or broken Ti–S bond (4.54 Å). Without the long bond, its pieces are TiF4 (Hirshfeld charge +0.07) and C2H6S (Hirshfeld charge +0.93). So this value isn't comparable with an intact ion's.", "ωB97M-V": 8.85, "PBE0-D3(BJ)": 8.75, "r²SCAN-D4": 8.71, "B2GP-PLYP-D3(BJ)": 8.87}], "agreement": {"margin": 0.05, "all methods": {"on_each_member's_sign": {"agree": 14, "disagree": 0}, "on_each_pair's_order": {"agree": 81, "disagree": 3, "too_close_to_tell": 7}}, "PBE0-D3(BJ) against ωB97M-V": {"on_each_member's_sign": {"agree": 14, "disagree": 0}, "on_each_pair's_order": {"agree": 85, "disagree": 1, "too_close_to_tell": 5}, "mean_difference": -0.159, "mean_absolute_difference_as_percent_of_the_mean_size": 1.8, "mean_absolute_difference_in_changes_between_members_as_percent_of_their_mean_size": 10.0}, "r²SCAN-D4 against ωB97M-V": {"on_each_member's_sign": {"agree": 14, "disagree": 0}, "on_each_pair's_order": {"agree": 82, "disagree": 2, "too_close_to_tell": 7}, "mean_difference": -0.177, "mean_absolute_difference_as_percent_of_the_mean_size": 2.4, "mean_absolute_difference_in_changes_between_members_as_percent_of_their_mean_size": 14.5}, "B2GP-PLYP-D3(BJ) against ωB97M-V": {"on_each_member's_sign": {"agree": 14, "disagree": 0}, "on_each_pair's_order": {"agree": 88, "disagree": 0, "too_close_to_tell": 3}, "mean_difference": 0.0429, "mean_absolute_difference_as_percent_of_the_mean_size": 0.7, "mean_absolute_difference_in_changes_between_members_as_percent_of_their_mean_size": 7.2}, "CCSD(T) against ωB97M-V": {"on_each_member's_sign": {"agree": 7, "disagree": 0}, "on_each_pair's_order": {"agree": 21, "disagree": 0}, "mean_difference": 0.103, "mean_absolute_difference_as_percent_of_the_mean_size": 1.0, "mean_absolute_difference_in_changes_between_members_as_percent_of_their_mean_size": 7.8}}}, {"quantity": "the adiabatic electron affinity, in eV", "methods_and_checks": ["Single points in PySCF, in a triple-zeta basis with diffuse functions (quadruple zeta for CCSD(T)), on ωB97X-D3(BJ) structures, with a shared spin–orbit shift and, unless the value is vertical, zero-point energy. A member may never have been made. Each ion has the lowest form that any start reached. Other isomers weren't searched for, and may lie lower. The check that follows covers only the members that are marked as within it. On 36 measured adiabatic electron affinities of transition metals' compounds (mostly oxides and carbonyls, with only two halides), ωB97M-V is off by a mean of 0.20 eV (9.8%), which passes the limit of 12% that was set beforehand, as do its trends."], "members": [{"member": "TiF4(C2H4) (L = C2H4, ethylene)", "note": "TiF4(C2H4)⁻ has 2 stretched or broken Ti–C bonds (4.15, 4.16 Å). Without the long bonds, its pieces are TiF4 (Hirshfeld charge -0.92) and C2H4 (Hirshfeld charge -0.08). So this value isn't comparable with an intact ion's.", "ωB97M-V": 1.77, "PBE0-D3(BJ)": 1.6, "r²SCAN-D4": 1.14, "B2GP-PLYP-D3(BJ)": 1.63, "CCSD(T)": 1.66}, {"member": "TiF4(CO) (L = CO, carbonyl)", "note": "TiF4(CO)⁻ has 1 stretched or broken Ti–C bond (3.77 Å). Without the long bond, its pieces are TiF4 (Hirshfeld charge -0.95) and CO (Hirshfeld charge -0.05). So this value isn't comparable with an intact ion's.", "ωB97M-V": 1.75, "PBE0-D3(BJ)": 1.56, "r²SCAN-D4": 1.15, "B2GP-PLYP-D3(BJ)": 1.59, "CCSD(T)": 1.62}, {"member": "TiF4(PH3) (L = PH3, phosphine)", "note": "TiF4(PH3)⁻ has 1 stretched or broken Ti–P bond (4.27 Å). Without the long bond, its pieces are TiF4 (Hirshfeld charge -0.93) and PH3 (Hirshfeld charge -0.07). So this value isn't comparable with an intact ion's.", "ωB97M-V": 1.75, "PBE0-D3(BJ)": 1.52, "r²SCAN-D4": 1.12, "B2GP-PLYP-D3(BJ)": 1.53, "CCSD(T)": 1.59}, {"member": "TiF4(PMe3) (L = PMe3, trimethylphosphine)", "note": "TiF4(PMe3)⁻ has 1 stretched or broken Ti–P bond (4.61 Å). Without the long bond, its pieces are TiF4 (Hirshfeld charge -0.93) and C3H9P (Hirshfeld charge -0.07). So this value isn't comparable with an intact ion's.", "ωB97M-V": 1.41, "PBE0-D3(BJ)": 1.15, "r²SCAN-D4": 0.76, "B2GP-PLYP-D3(BJ)": 1.17}, {"member": "TiF4(AsH3) (L = AsH3, arsine)", "note": "TiF4(AsH3)⁻ has 1 stretched or broken Ti–As bond (3.85 Å). Without the long bond, its pieces are TiF4 (Hirshfeld charge -0.95) and AsH3 (Hirshfeld charge -0.05). So this value isn't comparable with an intact ion's.", "ωB97M-V": 1.81, "PBE0-D3(BJ)": 1.59, "r²SCAN-D4": 1.2, "B2GP-PLYP-D3(BJ)": 1.6, "CCSD(T)": 1.68}, {"member": "TiF4(NH3) (L = NH3, ammine)", "ωB97M-V": 1.24, "PBE0-D3(BJ)": 1.02, "r²SCAN-D4": 0.61, "B2GP-PLYP-D3(BJ)": 1.09, "CCSD(T)": 1.11}, {"member": "TiF4(NHMe2) (L = NHMe2, dimethylamine)", "ωB97M-V": 1.25, "PBE0-D3(BJ)": 1.03, "r²SCAN-D4": 0.61, "B2GP-PLYP-D3(BJ)": 1.08}, {"member": "TiF4(NMe3) (L = NMe3, trimethylamine)", "ωB97M-V": 1.29, "PBE0-D3(BJ)": 1.07, "r²SCAN-D4": 0.64, "B2GP-PLYP-D3(BJ)": 1.11}, {"member": "TiF4(py) (L = py, pyridine)", "note": "TiF4(py)⁻ has 1 stretched or broken Ti–N bond (6.79 Å). Without the long bond, its pieces are TiF4 (Hirshfeld charge -0.88) and C5H5N (Hirshfeld charge -0.12). So this value isn't comparable with an intact ion's. The methods disagree on the form of TiF4(py)⁻: another is lower in r²SCAN-D4, by up to 0.29 eV. In r²SCAN-D4 the vertical affinity is above the adiabatic one, by up to 0.23 eV in electronic energy, which a method's own lowest structures and states couldn't give. These are single points on ωB97X-D3(BJ)'s, so at least one of the two values is poor there.", "ωB97M-V": 1.31, "PBE0-D3(BJ)": 1.16, "r²SCAN-D4": 0.7, "B2GP-PLYP-D3(BJ)": 1.14}, {"member": "TiF4(NCMe) (L = NCMe, acetonitrile)", "note": "TiF4(NCMe)⁻ has 1 stretched or broken Ti–N bond (6.02 Å). Without the long bond, its pieces are TiF4 (Hirshfeld charge -0.92) and C2H3N (Hirshfeld charge -0.07). So this value isn't comparable with an intact ion's.", "ωB97M-V": 1.75, "PBE0-D3(BJ)": 1.59, "r²SCAN-D4": 1.15, "B2GP-PLYP-D3(BJ)": 1.59, "CCSD(T)": 1.59}, {"member": "TiF4(OH2) (L = OH2, aqua)", "note": "TiF4(OH2)⁻ has 1 stretched or broken Ti–O bond (3.73 Å). Without the long bond, its pieces are TiF4 (Hirshfeld charge -0.88) and OH2 (Hirshfeld charge -0.12). So this value isn't comparable with an intact ion's.", "ωB97M-V": 1.76, "PBE0-D3(BJ)": 1.62, "r²SCAN-D4": 1.17, "B2GP-PLYP-D3(BJ)": 1.64, "CCSD(T)": 1.62}, {"member": "TiF4(OMe2) (L = OMe2, dimethyl ether)", "ωB97M-V": 1.37, "PBE0-D3(BJ)": 1.16, "r²SCAN-D4": 0.74, "B2GP-PLYP-D3(BJ)": 1.21}, {"member": "TiF4(thf) (L = thf, tetrahydrofuran)", "ωB97M-V": 1.33, "PBE0-D3(BJ)": 1.11, "r²SCAN-D4": 0.69, "B2GP-PLYP-D3(BJ)": 1.17}, {"member": "TiF4(SMe2) (L = SMe2, dimethyl sulfide)", "note": "TiF4(SMe2)⁻ has 1 stretched or broken Ti–S bond (4.64 Å). Without the long bond, its pieces are TiF4 (Hirshfeld charge -0.93) and C2H6S (Hirshfeld charge -0.07). So this value isn't comparable with an intact ion's.", "ωB97M-V": 1.56, "PBE0-D3(BJ)": 1.35, "r²SCAN-D4": 0.91, "B2GP-PLYP-D3(BJ)": 1.35}], "agreement": {"margin": 0.05, "all methods": {"on_each_member's_sign": {"agree": 14, "disagree": 0}, "on_each_pair's_order": {"agree": 65, "disagree": 0, "too_close_to_tell": 26}}, "PBE0-D3(BJ) against ωB97M-V": {"on_each_member's_sign": {"agree": 14, "disagree": 0}, "on_each_pair's_order": {"agree": 66, "disagree": 0, "too_close_to_tell": 25}, "mean_difference": -0.201, "mean_absolute_difference_as_percent_of_the_mean_size": 13.2, "mean_absolute_difference_in_changes_between_members_as_percent_of_their_mean_size": 14.8}, "r²SCAN-D4 against ωB97M-V": {"on_each_member's_sign": {"agree": 14, "disagree": 0}, "on_each_pair's_order": {"agree": 68, "disagree": 0, "too_close_to_tell": 23}, "mean_difference": -0.626, "mean_absolute_difference_as_percent_of_the_mean_size": 41.0, "mean_absolute_difference_in_changes_between_members_as_percent_of_their_mean_size": 9.0}, "B2GP-PLYP-D3(BJ) against ωB97M-V": {"on_each_member's_sign": {"agree": 14, "disagree": 0}, "on_each_pair's_order": {"agree": 66, "disagree": 0, "too_close_to_tell": 25}, "mean_difference": -0.175, "mean_absolute_difference_as_percent_of_the_mean_size": 11.5, "mean_absolute_difference_in_changes_between_members_as_percent_of_their_mean_size": 14.6}, "CCSD(T) against ωB97M-V": {"on_each_member's_sign": {"agree": 7, "disagree": 0}, "on_each_pair's_order": {"agree": 9, "disagree": 0, "too_close_to_tell": 12}, "mean_difference": -0.137, "mean_absolute_difference_as_percent_of_the_mean_size": 8.1, "mean_absolute_difference_in_changes_between_members_as_percent_of_their_mean_size": 12.5}}}, {"quantity": "the peak of the total cross section for ionisation by electrons, in Å²", "methods_and_checks": ["The binary-encounter-Bethe (BEB) model, on PySCF's Hartree–Fock orbitals with its threshold moved to DFT's ionisation energy, or on G₀W₀'s levels from ωB97X-D3(BJ). Both have core potentials beyond Ne. On 1 measured peak cross section of a transition metal's compound, BEB on Hartree–Fock's levels is off by 0.30 Å² (2.0%), but that is too few to judge."], "members": [{"member": "TiF4(C2H4) (L = C2H4, ethylene)", "BEB on Hartree–Fock's levels": 10.7, "BEB on G₀W₀'s levels": 12.9}, {"member": "TiF4(CO) (L = CO, carbonyl)", "BEB on Hartree–Fock's levels": 8.65, "BEB on G₀W₀'s levels": 10.5}, {"member": "TiF4(PH3) (L = PH3, phosphine)", "BEB on Hartree–Fock's levels": 10.2, "BEB on G₀W₀'s levels": 12.2}, {"member": "TiF4(PMe3) (L = PMe3, trimethylphosphine)", "BEB on Hartree–Fock's levels": 17.1, "BEB on G₀W₀'s levels": 20.1}, {"member": "TiF4(AsH3) (L = AsH3, arsine)", "BEB on Hartree–Fock's levels": 10.5, "BEB on G₀W₀'s levels": 12.4}, {"member": "TiF4(NH3) (L = NH3, ammine)", "BEB on Hartree–Fock's levels": 9.02, "BEB on G₀W₀'s levels": 11.0}, {"member": "TiF4(NHMe2) (L = NHMe2, dimethylamine)", "BEB on Hartree–Fock's levels": 13.4, "BEB on G₀W₀'s levels": 15.9}, {"member": "TiF4(NMe3) (L = NMe3, trimethylamine)", "BEB on Hartree–Fock's levels": 15.6, "BEB on G₀W₀'s levels": 18.4}, {"member": "TiF4(py) (L = py, pyridine)", "BEB on Hartree–Fock's levels": 16.7, "BEB on G₀W₀'s levels": 20.1}, {"member": "TiF4(NCMe) (L = NCMe, acetonitrile)", "BEB on Hartree–Fock's levels": 11.7, "BEB on G₀W₀'s levels": 14.0}, {"member": "TiF4(OH2) (L = OH2, aqua)", "BEB on Hartree–Fock's levels": 8.45, "BEB on G₀W₀'s levels": 10.3}, {"member": "TiF4(OMe2) (L = OMe2, dimethyl ether)", "BEB on Hartree–Fock's levels": 12.8, "BEB on G₀W₀'s levels": 15.2}, {"member": "TiF4(thf) (L = thf, tetrahydrofuran)", "BEB on Hartree–Fock's levels": 16.5, "BEB on G₀W₀'s levels": 19.5}, {"member": "TiF4(SMe2) (L = SMe2, dimethyl sulfide)", "BEB on Hartree–Fock's levels": 14.5, "BEB on G₀W₀'s levels": 17.1}], "agreement": {"BEB on G₀W₀'s levels against BEB on Hartree–Fock's levels": {"on_each_member's_sign": {"agree": 14, "disagree": 0}, "on_each_pair's_order": {"agree": 90, "disagree": 0, "too_close_to_tell": 1}, "mean_difference": 2.41, "mean_absolute_difference_as_percent_of_the_mean_size": 19.2, "mean_absolute_difference_in_changes_between_members_as_percent_of_their_mean_size": 15.6}}}, {"quantity": "the mean static electronic polarisability, in Å³", "methods_and_checks": ["ωB97M-V without its VV10 term, in PySCF, with all electrons in x2c-TZVPPall and diffuse functions. The polarisability is the electronic part alone, from the dipole in small static fields. The check that follows covers only the members that are marked as within it. On 16 measured polarisabilities (of hydrides, halides, three metallocenes and OsO4), ωB97M-V is off by a mean of 0.31 Å³ (3.6%), which passes the limit of 6% that was set beforehand, as do its trends."], "members": [{"member": "TiF4(C2H4) (L = C2H4, ethylene)", "ωB97M-V": 8.85}, {"member": "TiF4(CO) (L = CO, carbonyl)", "ωB97M-V": 6.85}, {"member": "TiF4(PH3) (L = PH3, phosphine)", "ωB97M-V": 9.34}, {"member": "TiF4(PMe3) (L = PMe3, trimethylphosphine)", "ωB97M-V": 14.8}, {"member": "TiF4(AsH3) (L = AsH3, arsine)", "ωB97M-V": 10.1}, {"member": "TiF4(NH3) (L = NH3, ammine)", "ωB97M-V": 6.89}, {"member": "TiF4(NHMe2) (L = NHMe2, dimethylamine)", "ωB97M-V": 10.4}, {"member": "TiF4(NMe3) (L = NMe3, trimethylamine)", "ωB97M-V": 12.1}, {"member": "TiF4(py) (L = py, pyridine)", "ωB97M-V": 14.5}, {"member": "TiF4(NCMe) (L = NCMe, acetonitrile)", "ωB97M-V": 9.48}, {"member": "TiF4(OH2) (L = OH2, aqua)", "ωB97M-V": 6.26}, {"member": "TiF4(OMe2) (L = OMe2, dimethyl ether)", "ωB97M-V": 9.73}, {"member": "TiF4(thf) (L = thf, tetrahydrofuran)", "ωB97M-V": 12.5}, {"member": "TiF4(SMe2) (L = SMe2, dimethyl sulfide)", "ωB97M-V": 12.2}]}]}